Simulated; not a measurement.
{"series": "SiCH3* + H* → CH4* + Si*, on the clean faces of conductors", "what_changes": "the face", "about": "These values are gathered from the members' own records, and the series may have further members that aren't given here. A pair of members is compared in the methods that have both. The methods disagree on it if two put it in opposite orders, each by more than any stated margin, and it's otherwise too close to tell if one is within that margin. Signs are counted likewise. A percentage is null where the mean size is within the margin. Agreement between methods doesn't show that they're right.", "quantities": [{"quantity": "the reaction's energy, in eV", "methods_and_checks": ["Plane-wave PAW DFT. rev-vdW-DF2 made the structures and vibrations, from starts that learned potentials proposed, and r²SCAN+rVV10, optB88-vdW and RPBE are single points on those structures. optB88-vdW is close kin to rev-vdW-DF2, so their agreement shows little, and RPBE has no dispersion, so it binds large fragments too weakly. A star marks what is adsorbed. Each fragment is alone in its cell on a clean face, where a film that grows is crowded and rough. Energies are electronic, with no zero-point energy unless they say so. Against 9 binding energies of H, O and small molecules on Ru, Rh and Ir, derived from measurements, the mean absolute error was 0.33 eV (29% of the mean size) in rev-vdW-DF2, 0.49 (43%) in r²SCAN+rVV10, 0.33 (29%) in optB88-vdW and 0.29 (25%) in RPBE. In rev-vdW-DF2, all of them were too strong. RPBE's error is mostly that of NH₃ and two alkanes, which it binds too weakly or not at all. In rev-vdW-DF2, 7 differences between them of over 0.2 eV (0.61 on average) were 25% off, and 100% had the right sign. So rev-vdW-DF2 missed our pass mark (0.2 eV and 25%, with differences under 50% off and 85% right in sign). Trends between faces are barely tested. No measured case had a halogen, a precursor or a large ligand, or was on Mo or a compound."], "members": [{"member": "C49-TiSi₂(021)", "rev-vdW-DF2": 0.56, "r²SCAN+rVV10": 0.7, "optB88-vdW": 0.44, "RPBE": 0.36}, {"member": "C54-TiSi₂(111)", "note": "Si* moves an atom of the slab by 0.77 Å, so it doesn't simply lie on the face as that was cut.", "rev-vdW-DF2": 0.19, "r²SCAN+rVV10": 0.19, "optB88-vdW": 0.08, "RPBE": -0.12}, {"member": "C54-TiSi₂(131)", "rev-vdW-DF2": -0.25, "r²SCAN+rVV10": -0.21, "optB88-vdW": -0.27, "RPBE": -0.25}, {"member": "Co(0001)", "rev-vdW-DF2": 0.76, "r²SCAN+rVV10": 0.96, "optB88-vdW": 0.67, "RPBE": 0.66}, {"member": "CoSi(100)", "rev-vdW-DF2": 0.03, "r²SCAN+rVV10": 0.14, "optB88-vdW": -0.02, "RPBE": -0.02}, {"member": "CoSi₂(110)", "rev-vdW-DF2": 0.59, "r²SCAN+rVV10": 0.87, "optB88-vdW": 0.41, "RPBE": 0.43}, {"member": "CoSi₂(111)", "rev-vdW-DF2": 0.51, "r²SCAN+rVV10": 0.9, "optB88-vdW": 0.39, "RPBE": 0.4}, {"member": "CsCl-type RuSi(110)", "rev-vdW-DF2": 0.46, "r²SCAN+rVV10": 0.65, "optB88-vdW": 0.38, "RPBE": 0.35}, {"member": "Cu(111)", "rev-vdW-DF2": 0.38, "r²SCAN+rVV10": 0.62, "optB88-vdW": 0.29, "RPBE": 0.3}, {"member": "HfSi(210)", "rev-vdW-DF2": -0.37, "r²SCAN+rVV10": -0.4, "optB88-vdW": -0.41, "RPBE": -0.48}, {"member": "Ir(111)", "rev-vdW-DF2": 0.88, "r²SCAN+rVV10": 1.09, "optB88-vdW": 0.81, "RPBE": 0.8}, {"member": "IrSi(011)", "rev-vdW-DF2": 0.37, "r²SCAN+rVV10": 0.62, "optB88-vdW": 0.26, "RPBE": 0.24}, {"member": "MnP-type RhSi(011)", "rev-vdW-DF2": 0.1, "r²SCAN+rVV10": 0.25, "optB88-vdW": 0.07, "RPBE": 0.03}, {"member": "Mo(110)", "rev-vdW-DF2": 0.77, "r²SCAN+rVV10": 0.92, "optB88-vdW": 0.71, "RPBE": 0.67}, {"member": "Mo₃Si(110)", "rev-vdW-DF2": -0.1, "r²SCAN+rVV10": -0.01, "optB88-vdW": -0.14, "RPBE": -0.19}, {"member": "Mo₅Si₃(110)", "rev-vdW-DF2": 0.83, "r²SCAN+rVV10": 0.96, "optB88-vdW": 0.84, "RPBE": 0.6}, {"member": "NbSi₂(10-12)", "rev-vdW-DF2": 0.63, "r²SCAN+rVV10": 0.78, "optB88-vdW": 0.49, "RPBE": 0.36}, {"member": "Ni(111)", "rev-vdW-DF2": 0.75, "r²SCAN+rVV10": 0.85, "optB88-vdW": 0.65, "RPBE": 0.59}, {"member": "NiSi(010)", "rev-vdW-DF2": 0.57, "r²SCAN+rVV10": 0.74, "optB88-vdW": 0.59, "RPBE": 0.43}, {"member": "NiSi(111)", "rev-vdW-DF2": 0.64, "r²SCAN+rVV10": 0.83, "optB88-vdW": 0.63, "RPBE": 0.5}, {"member": "NiSi₂(111)", "rev-vdW-DF2": -0.07, "r²SCAN+rVV10": 0.17, "optB88-vdW": -0.1, "RPBE": -0.2}, {"member": "Pt(111)", "rev-vdW-DF2": 0.8, "r²SCAN+rVV10": 1.05, "optB88-vdW": 0.68, "RPBE": 0.7}, {"member": "PtSi(011)", "rev-vdW-DF2": 0.75, "r²SCAN+rVV10": 0.88, "optB88-vdW": 0.74, "RPBE": 0.55}, {"member": "Ru(0001)", "rev-vdW-DF2": 0.81, "r²SCAN+rVV10": 0.94, "optB88-vdW": 0.71, "RPBE": 0.72}, {"member": "ScSi(010)", "rev-vdW-DF2": -0.34, "r²SCAN+rVV10": -0.41, "optB88-vdW": -0.33, "RPBE": -0.58}, {"member": "TaSi₂(10-12)", "rev-vdW-DF2": 0.45, "r²SCAN+rVV10": 0.62, "optB88-vdW": 0.3, "RPBE": 0.17}, {"member": "TiSi(210)", "rev-vdW-DF2": -0.14, "r²SCAN+rVV10": -0.17, "optB88-vdW": -0.17, "RPBE": -0.38}, {"member": "Ti₅Si₃(0001)", "note": "SiCH3* has no spin in r²SCAN+rVV10, which would make the slab a stronger magnet. Its energy includes rev-vdW-DF2's change with spin less the clean slab's, of -0.01 eV. SiCH3* had the program's warning on its electronic state: unconfirmed state. H* has no spin in r²SCAN+rVV10, which would make the slab a stronger magnet. Its energy includes rev-vdW-DF2's change with spin less the clean slab's, of -0.03 eV. H* had the program's warning on its electronic state: changed order, unconfirmed state. CH4* has no spin in r²SCAN+rVV10, which would make the slab a stronger magnet. Its energy includes rev-vdW-DF2's change with spin less the clean slab's, of -0.01 eV. CH4* had the program's warning on its electronic state: unconfirmed state. Si* has no spin in r²SCAN+rVV10, which would make the slab a stronger magnet. Its energy includes rev-vdW-DF2's change with spin less the clean slab's, of -0.01 eV. Si* had the program's warning on its electronic state: unconfirmed state.", "rev-vdW-DF2": 1.3, "r²SCAN+rVV10": 1.38, "optB88-vdW": 1.25, "RPBE": 1.09}, {"member": "W(110)", "rev-vdW-DF2": 0.86, "r²SCAN+rVV10": 1.07, "optB88-vdW": 0.79, "RPBE": 0.78}, {"member": "ZrSi₂(021)", "rev-vdW-DF2": 0.59, "r²SCAN+rVV10": 0.73, "optB88-vdW": 0.49, "RPBE": 0.42}, {"member": "hexagonal MoSi₂(10-11)", "rev-vdW-DF2": 0.43, "r²SCAN+rVV10": 0.54, "optB88-vdW": 0.38, "RPBE": 0.21}, {"member": "tetragonal MoSi₂(110)", "rev-vdW-DF2": 0.01, "r²SCAN+rVV10": 0.03, "optB88-vdW": -0.02, "RPBE": 0.06}, {"member": "tetragonal MoSi₂(112)", "note": "SiCH3* moves distant atoms of the slab by up to 0.42 Å, so its energy may include a change of the face itself.", "rev-vdW-DF2": 0.36, "r²SCAN+rVV10": 0.6, "optB88-vdW": 0.34, "RPBE": 0.22}, {"member": "tetragonal WSi₂(112)", "rev-vdW-DF2": 0.44, "r²SCAN+rVV10": 0.68, "optB88-vdW": 0.5, "RPBE": 0.32}, {"member": "δ-Ni₂Si(100)", "note": "Si* moves an atom of the slab by 0.76 Å, so it doesn't simply lie on the face as that was cut.", "rev-vdW-DF2": 0.12, "r²SCAN+rVV10": 0.3, "optB88-vdW": 0.05, "RPBE": 0.03}]}, {"quantity": "the barrier, as the rise from the reactants to the highest of them, the top and the products, in eV"}]}